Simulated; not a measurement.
{"formula": "In2TeSe4", "space_group": "I4/m", "property": "point defect", "of": {"defect": "In on Se's site"}, "method": {"name": "r²SCAN+rVV10 supercell at one k-point, searched from several starting structures in PBEsol, corrected for its size, and set against HSE06's band edges", "program": "VASP 6.6.1, with our DFT code for the band edges and the permittivity, and pydefect 0.10.1 for the correction", "known_error": "This sort of defect wasn't checked systematically, but donors' levels deeper than 0.1 eV were 0.4 eV from measured ones on average, and anion vacancies' 0.6 eV; formation energies were 0.5 eV off for Schottky and Frenkel pairs, nearly all in halides, and a like calculation of neutral oxygen vacancies was 0.8 eV off."}, "notes": ["Charges from +3 to −3 were calculated, in a supercell of 56 atoms whose images lie 12.8 Å apart. There, at one mean-value k-point, away from Γ, VASP relaxed 23 defect structures with PBEsol, and then, with r²SCAN+rVV10, the best at each charge that the defect held. A relaxation stops, often at its first step in the second functional, once it is predicted to gain under 4 meV more in the first or 8 meV in the second, and that gain is counted. One that runs out of steps may have up to 50 meV left. The size correction (after Kumagai and Oba) uses a static permittivity of 10 to 23 by axis.", "The remaining notes are on the crystal's structure and ground state.", "The gap in r²SCAN+rVV10 is typically 20 to 30% too narrow, by our tests."], "caution": "Some of these results are doubtful; see the notes after them.", "structure": {"cell": {"a": 7.566, "c": 6.965}, "sites": [["In", "4d", 0, 0.5, 0.25], ["Te", "2a", 0, 0, 0], ["Se", "8h", 0.1891, 0.3236, 0]], "relaxed_in": "r²SCAN+rVV10", "starting_structure": "a calculated one from the Alexandria database"}, "values": {"host_band_gap_eV": 2.05, "stable_charges": null, "transition_levels": [{"charges": "+3/+2", "above_valence_band_eV": 0.64, "below_conduction_band_eV": 1.41}, {"charges": "+2/+1", "above_valence_band_eV": 0.72, "below_conduction_band_eV": 1.33}, {"charges": "+1/0", "above_valence_band_eV": null, "below_conduction_band_eV": null}], "formation_energy_with_fermi_level_at_valence_band_top_eV": {"+3": 0.45, "+2": 1.09, "+1": 1.81, "0": null}, "formation_energy_with_fermi_level_in_mid_gap_eV": 2.84, "growth_for_these_energies": {"favours_the_defect": "most", "chemical_potentials_from_elements_at_0_K_eV": {"In": -1.62, "Se": -0.04}, "in_equilibrium_with": ["solid Te₂Se from our own calculations", "solid In₂Se₃ (structure by analogy)"]}, "opposite_growth": {"chemical_potentials_from_elements_at_0_K_eV": {"In": -1.69, "Se": 0.0}, "in_equilibrium_with": ["elemental Se", "solid TeSe₂ from the Materials Project"], "adds_to_formation_energy_eV": 0.11}, "unpaired_electrons": {"+3": 0, "+2": 1, "+1": 0, "0": 1}}, "ground_state": {"method": "r²SCAN+rVV10", "program": "our DFT code", "energy_above_hull_meV_per_atom": 0, "magnetic_order": "none"}, "notes_on_the_results": {"notes": ["Aligned by the mean electrostatic potential, HSE06's valence-band top lies 0.28 eV below r²SCAN+rVV10's, and its conduction-band bottom 0.16 eV above r²SCAN+rVV10's, whose gap is 1.61 eV with the supercell's settings. These values leave out spin–orbit coupling, which hardly changes the ground state's gap. Unless it is said below, a deep level stays put while those edges move, so its depth changes by that edge's shift.", "The charges' crossing (+1/−2) lies 1.50 eV above the valence-band top.", "At a charge of −2, with one unpaired electron and 81% of the atoms' spin on one Te and one Se, it has 1 Se at 2.67 Å, 2 In at 2.75 Å and 1 Te at 2.79 Å, where Se had 2 In at 2.62 Å and 1 Te at 2.84 Å, and one Se atom has moved 1.0 Å towards the defect's site. At a charge of +1, it has 3 Se at 2.93 to 3.15 Å, 1 Te at 3.32 Å and 1 In at 3.48 Å, where Se had 2 In at 2.62 Å and 1 Te at 2.84 Å (of which 1 In is now 3.98 Å away and 1 Te is now 4.21 Å away), and lies 2.2 Å off the site, and one Te atom has moved 1.0 Å towards the defect's site. At a charge of +2, with one unpaired electron, it has 3 Se at 2.78 to 2.83 Å and 2 Te at 3.37 Å, where Se had 2 In at 2.62 Å and 1 Te at 2.84 Å (of which 2 In are now 4.29 Å away and 1 Te is now 4.56 Å away), and lies 2.7 Å off the site, and one Te atom has moved 1.1 Å towards the defect's site. At a charge of +3, it has 3 Se at 2.78 to 3.24 Å, 1 In at 3.00 Å and 1 Te at 3.16 Å, where Se had 2 In at 2.62 Å and 1 Te at 2.84 Å (of which 1 In is now 4.68 Å away and 1 Te is now 4.93 Å away), and lies 2.1 Å off the site, and one In atom has moved 1.0 Å away from the defect's site. At a charge of 0 the defect has the localised electron. 32% of its orbital is on one Te, with 28% in all on two Se and 8% on one In nearby. The Te's 2 bonds to Se, of 2.69 to 3.19 Å, lengthen by between 0.28 and 0.42 Å. The angle between those two bonds closes from 150° to 137°.", "At a charge of −1 it or the atoms near it can rearrange, but the best such structure that was found misses being stable by 0.18 eV where it comes nearest: it has 3 Se at 2.89 to 3.31 Å, 1 In at 3.10 Å and 1 Te at 3.52 Å, where Se had 2 In at 2.62 Å and 1 Te at 2.84 Å (of which 1 In is now 3.72 Å away and 1 Te is now 4.41 Å away), and lies 2.0 Å off the site, and one Te atom has moved 0.8 Å off its site.", "The following capture's numbers are only for information, and aren't settled, since the energy of one of its two charges isn't. At a charge of 0 the defect can capture a hole from the valence-band top, which frees 1.30 eV. The atoms then move, by 6.0 amu^½ Å in mass-weighted distance, and give 0.33 eV to phonons, so the emission peaks at 0.97 eV. Of that relaxation, 0.06 eV is the correction for the cell's size, mostly for the ions' polarisation beyond it. The motion and its forces are only those within the cell. By the forces that set off that motion, the phonons' mean energy is 13 meV, and so the Huang–Rhys factor is 25. That makes the band 0.16 eV wide at half its height in the cold, and 0.31 eV at 300 K. The two states' parabolas cross 0.71 eV up, which is the classical barrier to capture without light. Any error in HSE06's gap passes into these energies.", "At a charge of 0 the electron is loosely trapped. In our tests such ones came out up to 1.1 eV deeper than in HSE06, so that charge's energy and levels aren't settled. The closed shell at a charge of −1 came out unstable beside a stable open one, from whose structure it wasn't started. So a lower form or spin of it may have been missed, and its energy and levels aren't settled. Whether a charge more negative than 0 is stable isn't known, since that turns on an energy that this method can't give.", "These numbers aren't settled, and are only for information. The charges that came out stable are +3, +2, +1, 0 and −2. With the Fermi level at the valence-band top, the formation energy came out at 3.11 eV at a charge of 0, 4.89 eV at −1, 6.31 eV at −2 and 8.66 eV at −3. A localised carrier's energy is from an orbital of the distorted cell without it, and moves with its band edge from r²SCAN to HSE06. Counted from the valence-band top, the runs put the level (+1/0) at 1.30 eV and the level (0/−2) at 1.60 eV.", "The charge +2 is stable by only 0.04 eV, which is within this method's error, so it may not be stable at all. No charge more positive than +3 was calculated, though it may reach one, so a level may be missing, and the formation energy too high. At a charge of +1, +2 and +3 it has moved so far that it is really an interstitial beside a vacancy. Only the nearest neighbours are listed, so longer bonds may be left out."]}, "run_times": {"this_property": ["Our DFT code, r²SCAN single point, 2 runs (7 atoms): 5 s (45 k-points) and 33 s (192 k-points) on 4 vCPUs (Intel Xeon Platinum 8488C).", "Our DFT code, r²SCAN single point with band energies, 5 runs (7 atoms): from 5 s (45 k-points, bands at 43 k-points) to 15 s (45 k-points, bands at 57 k-points) on 4 vCPUs, summing to 53 s.", "Our DFT code, HSE06 single point with band energies (7 atoms, 45 k-points, bands at 7 k-points): 72 s on 16 vCPUs (Intel Xeon).", "Our DFT code, r²SCAN DFPT Γ-point phonons, permittivity and Born charges with their ground state (7 atoms, 72 k-points, 6×6×6 k-mesh for the density and further k-points of its own for the field's response): 3.3 min on 4 vCPUs (Intel Xeon Platinum 8375C).", "pydefect, finite-size charge corrections, 32 runs: 2 to 5 s each on 4 vCPUs (AMD EPYC), summing to 84 s.", "Its runs, timed or not, include those on the perfect crystal, and any on an element, but not those behind its hull of competing phases."]}}